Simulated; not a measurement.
{"what": "The passage of one Ca atom through monolayer 1T-HfSe₂ with no defect.", "series": ["Metals through monolayer 1T-HfSe₂ with no defect (the metal changes)", "Ca through openings in monolayer 1T-HfSe₂ (the opening changes)", "Ca through sheets with no defect (the sheet changes)"], "method": "Plane-wave PAW DFT in our DFT code, with a smooth cutoff about 450 eV, Gaussian smearing of 0.01 eV, a dipole correction and a search for lower electronic states at each minimum and top. Structures, and every value that names no other method, are from r²SCAN+rVV10 on Γ alone, at its own lattice constant. The values of HSE06+rVV10, rev-vdW-DF2, RPBE are single points at those structures, and not their own minima or saddles. HSE06's rVV10 has our DFT code's own fitted damping. RPBE has no dispersion. Each value under energies includes the change that r²SCAN+rVV10 gave on a Γ-centred 3×3 k-mesh. The periodic cell is neutral, with one guest, and the sheet free-standing, with no substrate, metal film or field. Energies are static, with no zero-point or thermal terms, and with collinear spin and no spin–orbit coupling.", "search": "The learned potential PET-MAD-S 1.6 proposed the structures: it dropped the atom on up to ten spots of each face (or of one, where they're alike) and put it at 16 random places in the sheet, all within 2.5 Å of the cell's middle, and relaxed 8 ways through, of which 1 had its minima relaxed in DFT. The minima and tops given here were then relaxed in r²SCAN+rVV10, with every atom free and the cell fixed, the tops by a climbing elastic band. The atom was also dropped on any of the usual sites that those lacked in r²SCAN+rVV10 itself. The path is the lowest over all those hops, which may be joined through copies by symmetry. Hops that looked far lower than the highest weren't climbed. No path was tried on which the atom stays behind in place of one of the sheet's, so a lower route may exist.", "lab_check": "The barriers are unchecked, as we found no measured one for a metal's passage through a known opening. Against related measurements, mostly on supported sheets or bulk crystals, r²SCAN+rVV10 missed two of our marks. Taking a top under the free atom's energy plus 0.3 eV as passable, it gave 4 of 5 reported outcomes (3 of them inferred with DFT's help), but not the only one that was blocked, Au at bilayer silica. For K on graphene it gave a binding 46% (0.46 eV) stronger, and a height just over 7% lower, than those on graphite, against marks of 25% and 7%. It met our marks on 6 bond lengths in graphene's holes (1.2% off on average; 4 are EXAFS fits of N-doped carbon powders) and on adatoms' sites and magnetism (5 of 6 right, but not Co's site).", "known_errors": "The search can miss a lower path or minimum. A second one, with other random starts and twice the effort, moved 5 of 58 random cases' barriers by over 0.1 eV: one down by 0.4 eV (53%), and four up by 8 to 14%. Another learned potential led DFT to a barrier over 0.1 eV lower in 2 of 27 (by 4 to 5%), and to such a deeper minimum in 1 of 28 (by 7% of its binding). Cells about twice as large moved 10 barriers by 0.05 eV on average (1.5% of their mean, but 45% of the smallest), and their binding energies by up to 7%, though the cases that depend most on the k-mesh weren't among them. In 4 cases VASP, on the same structures, differed by up to 0.02 eV in the barrier (at most 8%) and up to 0.13 eV in the binding energy (29% of that one).", "definitions": "A minimum counts if the guest has pulled none of the sheet's atoms from its place, or else only where no other was found. A landing is the lowest such one that an atom dropped from that side relaxed into, which can lie within the sheet, or at which the proposed paths stopped at over 2.1 Å from the middle on that side, if the way from there has the same top. A barrier is the path's top over that landing, so it leaves out the energy to get away again afterwards. The binding energy is the free atom's and the empty sheet's, less that of the deepest minimum that counts, which needn't lie on the path. A height is over the sheet's middle plane, as that lies about the atom. The solid metal is fcc Ca.", "doubts": ["Some of these results are doubtful; see the notes after them."], "empty_sheet": {"cell": "Hf16Se32", "unstrained_lattice_constant_A": 3.755, "faces_are_alike": true, "widest_straight_channel_radius_to_the_nuclei_A": 1.24, "cell_moment_muB": {"r²SCAN+rVV10": 0.0, "HSE06+rVV10": 0.0, "rev-vdW-DF2": 0.0, "RPBE": 0.0}, "highest_filled_and_lowest_empty_level_from_the_upper_vacuum_eV": {"r²SCAN+rVV10": [-5.88, -4.96], "HSE06+rVV10": [-6.13, -4.84]}}, "free_atom_moment_muB": {"r²SCAN+rVV10": 0.0, "HSE06+rVV10": 0.0, "rev-vdW-DF2": 0.0, "RPBE": 0.0}, "energies": {"barrier_from_above_eV": {"r²SCAN+rVV10": 4.52, "HSE06+rVV10": 4.47, "rev-vdW-DF2": 3.95, "RPBE": 3.93}, "binding_energy_eV": {"r²SCAN+rVV10": 3.46, "HSE06+rVV10": 3.09, "rev-vdW-DF2": 3.23, "RPBE": 2.76}, "top_over_the_free_atom_eV": {"r²SCAN+rVV10": 1.06, "HSE06+rVV10": 1.39, "rev-vdW-DF2": 0.71, "RPBE": 1.18}, "deepest_minimum_over_the_solid_metal_eV": {"r²SCAN+rVV10": -1.22}, "top_over_the_solid_metal_eV": {"r²SCAN+rVV10": 3.29}}, "agreement": {"barrier_from_above": "The 4 functionals span 0.59 eV (13% of r²SCAN+rVV10's value), and agree on the sign.", "binding_energy": "The 4 functionals span 0.70 eV (20% of r²SCAN+rVV10's value), and agree on the sign.", "top_over_the_free_atom": "The 4 functionals span 0.68 eV (64% of r²SCAN+rVV10's value), and agree on the sign."}, "rates": {"about": "log₁₀ of the passages a second of an atom at the upper landing, by Arrhenius's law with an assumed, and not calculated, attempt frequency of 10¹³ per second. It leaves out getting away on the far side, and the atom's leaving by easier ways.", "at_100_C": {"r²SCAN+rVV10": -48.0, "HSE06+rVV10": -47.4, "rev-vdW-DF2": -40.3, "RPBE": -40.1, "spread_in_decades": 8.0}, "at_400_C": {"r²SCAN+rVV10": -20.8, "HSE06+rVV10": -20.5, "rev-vdW-DF2": -16.6, "RPBE": -16.4, "spread_in_decades": 4.4}}, "landing_from_above": {"height_A": 3.1, "nearest_neighbours_A": {"Se": [2.69, 2.69, 2.69]}, "guest_hirshfeld_moment_muB": 0.02, "guest_bader_charge_e": 1.49, "largest_move_of_a_sheet_atom_A": 0.11, "cell_moment_muB": {"r²SCAN+rVV10": 2.0, "HSE06+rVV10": 2.0, "rev-vdW-DF2": 2.0, "RPBE": 2.0}, "about_the_moments": "On the finer k-mesh r²SCAN+rVV10 gives the cell 0.0 μB, so these moments, and the splitting of any levels, come partly from the coarser one.", "highest_filled_and_lowest_empty_level_from_the_upper_vacuum_eV": {"r²SCAN+rVV10": [-3.98, -3.9], "HSE06+rVV10": [-4.02, -3.78]}}, "top_of_the_path": {"height_A": 0.0, "nearest_neighbours_A": {"Se": [2.8, 2.8, 2.91, 2.92, 2.99, 2.99], "Hf": [2.85, 2.85, 3.43, 3.43]}, "guest_hirshfeld_moment_muB": 0.07, "guest_bader_charge_e": 1.34, "sheet_bonds_opened": ["Hf–Se from 2.67 to 5.00 Å", "Hf–Se from 2.67 to 5.00 Å"], "largest_move_of_a_sheet_atom_A": 1.42, "cell_moment_muB": {"r²SCAN+rVV10": 2.0, "HSE06+rVV10": 2.0, "rev-vdW-DF2": 2.0, "RPBE": 2.0}, "about_the_moments": "On the finer k-mesh r²SCAN+rVV10 gives the cell 1.55 μB, so these moments, and the splitting of any levels, come partly from the coarser one.", "highest_filled_and_lowest_empty_level_from_the_upper_vacuum_eV": {"r²SCAN+rVV10": [-5.0, -4.89], "HSE06+rVV10": [-5.07, -4.77]}, "energy_of_bending_the_sheet_alone_eV": 4.22}, "path": {"about": "From above to below, in r²SCAN+rVV10, without the finer mesh. Energies count from the landing from above, and the images' include the smearing's entropy.", "steps": [{"minimum_eV": 0.0, "height_A": 3.1, "nearest_neighbours_A": {"Se": [2.69, 2.69, 2.69]}}, {"hop": "climbed", "top_eV": 3.91, "images_height_A": [3.1, 3.33, 3.08, 1.68, 0.0, -1.74, -3.18, -3.3, -3.1], "images_eV": [0.0, 0.18, 1.52, 3.1, 3.92, 3.06, 1.16, 0.35, 0.0], "images_cell_moment_muB": [2.0, 2.0, 0.0, 0.0, 0.0, 0.0, 0.0, 2.0, 2.0]}, {"minimum_eV": 0.0, "height_A": -3.1, "nearest_neighbours_A": {"Se": [2.69, 2.69, 2.69]}}]}, "structures": {"about": "Cartesian positions in Å, from r²SCAN+rVV10, of the guest and of 24 of the sheet's atoms about its way.", "cell": [[15.019, 0.0, 0.0], [-7.51, 13.007, 0.0], [0.0, 0.0, 17.0]], "empty": ["Hf -0.94 1.63 0.00", "Se 0.94 0.54 1.56", "Se -0.94 -0.54 -1.55", "Se -0.94 3.79 1.56", "Se -2.82 2.71 -1.56", "Hf 0.94 -1.63 0.00", "Se 2.82 -2.71 1.55", "Se 0.94 -3.79 -1.56", "Hf 2.81 1.63 0.00", "Se 4.69 0.54 1.56", "Se 2.82 -0.54 -1.56", "Hf 0.94 4.88 0.00", "Se 2.82 3.79 1.55", "Se 0.94 2.71 -1.56", "Hf 4.69 -1.62 0.00", "Se 4.69 2.71 -1.56", "Se -4.69 -2.71 1.56", "Hf -4.69 1.62 0.00", "Se -2.82 0.54 1.56", "Se -4.69 -0.54 -1.56", "Hf -0.94 -4.88 0.00", "Hf -2.82 -1.62 0.00", "Se -0.94 -2.71 1.56", "Se -2.82 -3.79 -1.55"], "landing_from_above": ["Ca -0.94 -0.54 3.10", "Hf -0.94 1.70 -0.08", "Se 0.98 0.56 1.56", "Se -0.94 -0.54 -1.52", "Se -0.94 3.78 1.55", "Se -2.83 2.71 -1.57", "Hf 1.00 -1.66 -0.09", "Se 2.80 -2.70 1.55", "Se 0.93 -3.81 -1.57", "Hf 2.90 1.68 -0.04", "Se 4.68 0.54 1.58", "Se 2.83 -0.52 -1.57", "Hf 0.95 4.90 0.01", "Se 2.81 3.79 1.58", "Se 0.96 2.71 -1.57", "Hf 4.71 -1.63 0.00", "Se 4.73 2.73 -1.57", "Se -4.68 -2.70 1.55", "Hf -4.78 1.68 -0.04", "Se -2.85 0.56 1.56", "Se -4.70 -0.52 -1.57", "Hf -0.94 -4.98 -0.03", "Hf -2.88 -1.66 -0.08", "Se -0.94 -2.75 1.56", "Se -2.81 -3.81 -1.57"], "top_of_the_path": ["Ca 0.00 0.00 0.00", "Hf -1.02 2.38 1.20", "Se 0.95 1.10 2.39", "Se -0.95 -1.10 -2.39", "Se -1.05 4.57 2.28", "Se -2.50 2.75 -1.04", "Hf 1.02 -2.38 -1.20", "Se 2.50 -2.75 1.04", "Se 1.05 -4.58 -2.27", "Hf 2.82 1.83 0.66", "Se 4.73 0.38 1.72", "Se 2.63 -0.26 -1.39", "Hf 0.96 5.13 0.34", "Se 2.91 4.11 1.93", "Se 0.74 2.71 -0.78", "Hf 4.61 -1.61 -0.09", "Se 4.52 2.66 -1.27", "Se -4.52 -2.66 1.27", "Hf -4.61 1.61 0.09", "Se -2.64 0.26 1.39", "Se -4.73 -0.38 -1.72", "Hf -0.96 -5.13 -0.34", "Hf -2.82 -1.83 -0.66", "Se -0.74 -2.71 0.78", "Se -2.91 -4.11 -1.93"]}, "notes_on_the_results": {"doubts": ["The finer k-mesh moved r²SCAN+rVV10's binding energy from 3.74 to 3.46 eV, so it probably depends on the cell's size too. On that mesh the guest leaves a band partly filled, which at this coverage costs an energy that a lone atom wouldn't pay.", "The finer k-mesh moved r²SCAN+rVV10's barrier from 3.92 to 4.52 eV, so it probably depends on the cell's size too. On that mesh the guest leaves a band partly filled, which at this coverage costs an energy that a lone atom wouldn't pay."]}, "run_times": ["relaxation with r²SCAN+rVV10 in our DFT code (3 atoms): 8 s on 8 vCPUs (AMD EPYC).", "starting structures, relaxed by the learned potential PET-MAD-S 1.6 (48 atoms): 27 s on 4 vCPUs (AMD EPYC).", "r²SCAN+rVV10 relaxations in our DFT code, with searches for lower electronic states, 6 runs (48 to 49 atoms): 54 to 578 s each on 16 vCPUs (AMD EPYC, Intel Xeon).", "a search for resting places and paths, by the learned potential PET-MAD-S 1.6 (49 atoms): 512 s on 8 vCPUs (AMD EPYC).", "r²SCAN+rVV10 climbing elastic band in our DFT code, with a search for lower electronic states at its top (49 atoms): 1,830 s on 16 vCPUs (Intel Xeon).", "single points in our DFT code, with searches for lower electronic states, by r²SCAN+rVV10, rev-vdW-DF2, RPBE, 4 runs (1 to 49 atoms): 50 to 1,438 s each on 16 vCPUs (AMD EPYC).", "HSE06+rVV10 single point in our DFT code, started from r²SCAN+rVV10's, with searches for lower electronic states, 3 runs (1 to 49 atoms): 21 to 53 s each on one H100.", "single points in our DFT code, with searches for lower electronic states, by r²SCAN+rVV10 (48 atoms): 51 s on 16 vCPUs (AMD EPYC).", "HSE06+rVV10 single point in our DFT code, started from r²SCAN+rVV10's, with searches for lower electronic states (48 atoms): 27 s on one H200.", "r²SCAN+rVV10 relaxation of the solid metal in our DFT code (1 atoms): 23 s on 8 vCPUs (AMD EPYC)."]}